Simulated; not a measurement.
{"formula": "La2Pd", "space_group": "Pnma", "property": "relaxed structure and formation energy", "method": {"name": "r²SCAN", "program": "dft", "known_error": "On alloys and other crystals with few anions or none in our tests, it missed measured formation enthalpies by 0.05 eV per atom and volumes by 1.5% on average. Its competing phases and elements may have used any of our builds. Put on one zero, their energies agreed within 0.13 meV per atom in nine of ten, but about one magnetic run in fifty ended in another state."}, "notes": ["A learned potential took the relaxation's first steps, and DFT finished it. No distortion of lower symmetry was looked for, except any that an order of spins or orbitals brings, so the crystal may be unstable against one.", "The hull is built from a list of measured and predicted phases of these elements, in the same method. Most of those were relaxed by a learned potential and then loosely by DFT, which in a few left the potential's cell as it was.", "In our tests the cohesive energies of 22 transition metals missed by 0.4 eV per atom on average, and a compound carries its elements' errors in proportion.", "The states at the Fermi level are averaged over about 0.1 eV.", "A label such as La1 counts that element's sites, in the structure's order.", "Our list of phases has no other structure of this formula, so none was compared."], "values": {"formation_energy_eV_per_atom": -0.562, "energy_above_hull_meV_per_atom": 24, "cohesive_energy_eV_per_atom": 4.55, "band_gap_eV": 0.0, "states_at_fermi_level_per_eV_per_atom": 1.04, "unenhanced_sommerfeld_coefficient_mJ_per_K2_per_mol_of_atoms": 2.46, "density_g_per_cm3": 7.27, "volume_Å3_per_atom": 29.25, "magnetic_order": "none", "dimensions_of_bonding": 3, "is_polar": false, "nearest_neighbours_Å": {"La–Pd": 2.85}, "neighbours": {"La1": "3 Pd (1 at 2.85 and 2 at 3.28 Å) and 10 La at 3.55 to 4.07 Å [2 more Pd at 3.98 Å]", "La2": "4 Pd (1 at 2.95, 1 at 3.05 and 2 at 3.18 Å) and 7 La at 3.55 to 3.81 Å", "Pd": "7 La at 2.85 to 3.28 Å"}, "lowest_mixture_of_other_formulas": [{"formula": "La7Pd3", "space_group": "P6_3mc", "share_of_atoms": 0.833, "formation_energy_eV_per_atom": -0.534, "structure_is_from": "the Materials Project"}, {"formula": "LaPd", "space_group": "Cmcm", "share_of_atoms": 0.167, "formation_energy_eV_per_atom": -0.844, "structure_is_from": "the Materials Project"}], "energy_above_that_mixture_meV_per_atom": 24}, "structure": {"cell": {"a": 7.345, "b": 5.237, "c": 9.126}, "sites": [["La", "4c", 0.0014, 0.25, 0.1671], ["La", "4c", 0.1438, 0.25, 0.5979], ["Pd", "4c", 0.2434, 0.25, 0.9225]], "relaxed_in": "r²SCAN", "before_relaxation": {"source": "a calculated one from the Alexandria database", "space_group": "Pnma", "cell": {"a": 7.375, "b": 5.191, "c": 9.186}, "sites": [["La", "4c", 0.0015, 0.25, 0.1686], ["La", "4c", 0.1464, 0.25, 0.5939], ["Pd", "4c", 0.242, 0.25, 0.9178]]}}, "notes_on_the_results": {"notes": ["The formation energy is relative to double hcp La and fcc Pd (ferromagnetic in r²SCAN, unlike the real metal; the moments lower that metal by about 10 meV per Pd atom).", "No lower state came from starting with parallel or opposed spins."]}, "run_times": {"relaxation_and_ground_state": ["The learned potential PET-MAD, first guess at the structure, which DFT may not use (12 atoms): 13 s on 4 vCPUs (AMD EPYC).", "r²SCAN single point, 17 runs (12 atoms): from 15 s (90 k-points, light settings) to 68 s (90 k-points, spin-polarised, light settings) on 4 vCPUs (AMD EPYC), summing to 12 min.", "r²SCAN single point, 2 runs (12 atoms, 90 k-points, spin-polarised, light settings): 12 to 13 s each on 16 vCPUs (AMD EPYC).", "r²SCAN relaxation (12 atoms, 120 k-points, 6 steps): 19 s on 16 vCPUs (AMD EPYC).", "r²SCAN single point with band energies (12 atoms, 144 k-points, bands at 150 k-points): 23 s on 16 vCPUs (AMD EPYC).", "Together these used 69 vCPU-minutes."]}}